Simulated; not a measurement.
{"formula": "KScNpCl6", "space_group": "C2/c", "property": "magnetic ground state among collinear orders", "method": {"name": "r²SCAN+U (U = 1 eV on Np)", "program": "dft", "known_error": "Our tests don't give its error for the magnetic order of a compound of Np or Pu, and it can choose the wrong order, or give one to a crystal that really has none."}, "notes": ["The moments are spins alone, and a site's is that within a sphere whose radius is about 0.4 of its atom's shortest bond.", "The values with spin–orbit coupling rest on a further run, with no atom moved and the spins started along c. All the others leave it out. A small change in an actinide's spin doesn't show that the coupling matters little.", "The moments on neptunium are the spins alone, without the orbital moment, which opposes the spin and is usually as large or larger. The real moments on neptunium, and their order, may be quite different, or they may vanish."], "caution": "Some of these results are doubtful; see the notes after them.", "values": {"magnetic_order": "ferromagnetic", "kind_of_order_is_decided_in_this_method": false, "net_moment_μB_per_formula_unit": 5.0, "magnetisation_T": 0.21, "site_moments_μB": {"Sc": 0.48, "Np": 3.82}, "with_spin_orbit": {"sizes_of_spin_moments_μB": {"Sc": 0.49, "Np": 3.68}, "net_spin_moment_μB_per_formula_unit": 4.88}, "without_it_on_the_same_k_points": {"sizes_of_spin_moments_μB": {"Sc": 0.48, "Np": 3.82}, "net_spin_moment_μB_per_formula_unit": 5.0}}, "structure": {"cell": {"a": 7.019, "b": 11.507, "c": 13.951, "beta": 91.16}, "sites": [["K", "4a", 0, 0, 0], ["Sc", "4e", 0, 0.3437, 0.25], ["Np", "4e", 0, 0.6547, 0.25], ["Cl", "8f", 0.1447, 0.4872, 0.1316], ["Cl", "8f", 0.1629, 0.1822, 0.1459], ["Cl", "8f", 0.1993, 0.1748, 0.6442]], "relaxed_in": "r²SCAN+U (U = 1 eV on Np)", "starting_structure": "a calculated one from the Alexandria database"}, "ground_state": {"method": "r²SCAN+U", "program": "dft", "energy_above_hull_meV_per_atom": 51}, "notes_on_the_results": {"notes": ["By their coarse meshes of k-points, the list's energies can be several meV off.", "The crystal's relaxation began in space group P-31c with 18 atoms in the primitive cell, and didn't keep that symmetry.", "The magnetic order is undecided, since the lowest states are too close to rank with confidence. One of them has opposed spins and no net moment, and the values are for another.", "This is the lowest state found from 21 collinear starts. The list's distances and energies, per Sc or Np atom, are from rougher runs with fewer k-points, on the structure relaxed from parallel spins. With the full k-points, and relaxed only where that promised a gain, the best other state lies within 0.1 meV per Sc or Np atom of it. In the rougher runs, an opposed order at −0.2 meV per Sc or Np atom has a gap in r²SCAN+U that is 0.21 eV wider than parallel spins'. The list leaves out further states, from −0.2 up.", "The electrons with a U may settle in several states, and this is the lowest that a search found in this cell. The orbitals with a U have less symmetry than the starting structure, and the atoms were free to follow. An order of f orbitals can distort a crystal far more here than it really does.", "The crystal has moments on Sc, which has no U, and in our tests on such compounds the gap in r²SCAN+U was typically a third of HSE06's."]}}